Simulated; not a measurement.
{"formula": "Na2PdS8O26", "space_group": "P2_1/c", "property": "spin–orbit splittings at the band edges", "method": {"name": "r²SCAN with spin–orbit coupling", "program": "dft", "known_error": "In our tests on 11 semiconductors with no atom heavier than tellurium, r²SCAN's split-off energies were typically 5% under the measured ones (in Carrier and Wei, arXiv:cond-mat/0403409), while its gaps are usually too narrow, and its spin splittings have had only one test against measurement (Sakano et al., arXiv:1205.3005)."}, "notes": ["The bands, and so the gap, were made self-consistent with spin–orbit coupling, with no atom moved.", "The crystal has an inversion, which with time reversal keeps every level twofold, so no band's spins are split.", "Coordinates of k are in the reciprocal axes of the conventional cell.", "The remaining notes are on the crystal's structure and ground state.", "In our tests on compounds of Rh, Ir, Pd, Pt or Au with oxygen or a halogen, the gap in r²SCAN was typically 30 to 50% narrower than HSE06's, which may itself be too wide."], "structure": {"cell": {"a": 7.07, "b": 16.082, "c": 9.326, "beta": 101.02}, "sites": [["Na", "4e", 0.2508, 0.123, 0.6182], ["Pd", "2a", 0, 0, 0], ["S", "4e", 0.155, 0.7055, 0.1963], ["S", "4e", 0.2178, 0.6168, 0.7393], ["S", "4e", 0.2859, 0.1503, 0.0483], ["S", "4e", 0.4575, 0.5889, 0.191], ["O", "4e", 0.0043, 0.6609, 0.1068], ["O", "4e", 0.0605, 0.6023, 0.8117], ["O", "4e", 0.1209, 0.1057, 0.0886], ["O", "4e", 0.1492, 0.7044, 0.6352], ["O", "4e", 0.1863, 0.7041, 0.3505], ["O", "4e", 0.2292, 0.5603, 0.6164], ["O", "4e", 0.3057, 0.2309, 0.1137], ["O", "4e", 0.3129, 0.5264, 0.1654], ["O", "4e", 0.312, 0.1393, 0.9019], ["O", "4e", 0.3595, 0.6782, 0.1471], ["O", "4e", 0.3809, 0.0877, 0.3786], ["O", "4e", 0.4033, 0.6343, 0.8238], ["O", "4e", 0.4814, 0.0946, 0.1389]], "relaxed_in": "r²SCAN", "starting_structure": "a calculated one from the Materials Project"}, "values": {"r²SCAN_gap_without_the_coupling_eV": 2.19, "r²SCAN_gap_with_the_coupling_eV": 2.16, "valence_top_at": "Γ", "conduction_bottom_at": "near k = (0.29, 0, 0.42)", "valence_spin_splitting_meV": 0, "valence_spin_splitting_coefficient_α_eV_Å": 0, "conduction_spin_splitting_meV": 0, "conduction_spin_splitting_coefficient_α_eV_Å": 0}, "ground_state": {"method": "r²SCAN", "program": "dft", "energy_above_hull_meV_per_atom": 0, "magnetic_order": "none"}, "notes_on_the_results": {"notes": ["Without the coupling, neither edge is a threefold level that lies clear of the other bands, so no split-off energy is given."]}, "run_times": {"this_property": ["r²SCAN+SOC single point with band energies (74 atoms, 12 k-points, with a search for the band edges over many further k-points): 47 s on 16 vCPUs (AMD EPYC)."]}}